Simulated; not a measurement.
{"formula": "CuCo2O4", "space_group": "Imma", "property": "lattice thermal conductivity", "of": {"temperature_K": 300}, "method": {"name": "the phonons' Boltzmann equation with three-phonon, four-phonon and isotope scattering but none by electrons or spins, and wave-like tunnelling between branches, on forces from r²SCAN+U", "program": "The DFT code, phono3py 4.13 and FourPhonon 1.3, with our own scripts for the force constants", "known_error": "In our test of r²SCAN near 300 K on 44 crystals that are bonded in three dimensions, it lay typically 13% above single crystals' measured values and 50% above polycrystals', and one in ten was off by a factor of 2. None of those was a metal or a magnet, or held hydrogen."}, "notes": ["The conductivity is a mean over directions, for the perfect lattice as it is at 0 K, whether or not that survives to this temperature.", "The force constants were fitted to the forces in 100 randomly displaced supercells, without the long-range forces of Born charges, which need a gap.", "The forces are those of the ferromagnetic state that was calculated, at 0 K. Heat that the spins carry is left out, and so is their scattering of phonons. That scattering would lower the lattice's part, above all where the spins are disordered.", "The strongest bonds set the cubic forces' share, which says little of a loosely held atom.", "The carriers' medians are weighted by the heat that each mode carries, and that of the free path needn't be the product of the other two. These medians follow whichever modes still carry the heat, so more scattering can raise them.", "Branches are counted from the lowest at each wavevector.", "The phonons' mesh has 630 wavevectors, and a listed mode's share of the heat is that of all its equivalent wavevectors together. The modes nearest Γ also stand for the longer waves that the mesh misses, so their shares, and those of the lowest frequencies, depend on the mesh.", "Tunnelling between branches is in the conductivity, and is left out of the shares of the heat and of the medians.", "The grains' walls are taken to scatter every phonon. The values by axis within one grain include tunnelling.", "The crystal is taken as perfectly ordered, and any mixing of its elements on one kind of site, as in a solid solution, would usually lower the conductivity, and greatly if their masses differ widely.", "An element's sites are numbered in the order in which the structure lists them.", "The heat capacity and the diffusivity too are the vibrations' alone.", "The supercells' electrons are smeared by 0.2 eV, which weakens any anomaly that comes from the Fermi surface.", "Wavevectors q are in the reciprocal axes of the conventional cell.", "The remaining notes are on the crystal's structure and ground state.", "r²SCAN binds monovalent Cu in oxides too weakly against divalent Cu and the metal, by about 0.1 eV for each Cu atom in our test against measurement. So it makes Cu₂O unstable against CuO and Cu, though the real one is stable.", "r²SCAN+U can choose the wrong magnetic order, or give one to a crystal that really has none."], "caution": "Some of these results are doubtful; see the notes after them.", "structure": {"cell": {"a": 5.742, "b": 5.798, "c": 8.225}, "sites": [["Cu", "4a", 0, 0, 0], ["Co", "4c", 0.25, 0.25, 0.25], ["Co", "4e", 0, 0.25, 0.6247], ["O", "8h", 0, 0.0304, 0.2421], ["O", "8i", 0.2317, 0.25, 0.0186]], "relaxed_in": "r²SCAN+U (U = 2.3 eV on Co)", "starting_structure": "a calculated one from the Materials Project"}, "values": {"conductivity_W_per_m_K": 42, "conductivity_by_axis_W_per_m_K": {"a": 45, "b": 42, "c": 40}, "isotopically_pure_conductivity_W_per_m_K": 43, "conductivity_in_100_nm_grains_W_per_m_K": 17, "conductivity_by_axis_within_one_100_nm_grain_W_per_m_K": {"a": 19, "b": 16, "c": 16}, "frequency_below_which_heat_is_carried_in_100_nm_grains_cm-1": {"50%": 120, "90%": 285}, "percent_of_heat_by_the_lowest_three_branches_in_100_nm_grains": 67, "lattice_thermal_diffusivity_mm2_per_s": 14, "isochoric_heat_capacity_MJ_per_m3_K": 3.11, "heat_carriers": {"median_free_path_nm": 170, "median_speed_km_per_s": 3.8, "median_lifetime_ps": 42, "percent_of_heat_capacity_that_carries_half_the_heat": 0.95}, "frequency_below_which_heat_is_carried_cm-1": {"50%": 84, "90%": 211}, "percent_of_heat_by_frequency_cm-1": {"0 to 50": 20, "50 to 100": 41, "100 to 150": 24, "150 to 200": 4, "200 to 250": 5, "250 to 300": 2, "over 300": 4}, "percent_of_heat_by_branch": {"1": 24, "2": 34, "3": 27, "4": 2, "5": 2, "6": 0, "7 to 42": 11}, "modes_that_carry_the_most_heat": [{"branch": 3, "at": "q = (1/9, 0, 0)", "equivalent_wavevectors": 2, "frequency_cm-1": 47, "speed_km_per_s": 7.2, "lifetime_ps": 180, "percent_of_heat": 3.1}, {"branch": 3, "at": "q = (0, 1/7, 0)", "equivalent_wavevectors": 2, "frequency_cm-1": 59, "speed_km_per_s": 7.1, "lifetime_ps": 130, "percent_of_heat": 2.9}, {"branch": 3, "at": "q = (1/9, 0, 1/5)", "equivalent_wavevectors": 4, "frequency_cm-1": 75, "speed_km_per_s": 7.1, "lifetime_ps": 69, "percent_of_heat": 2.5}, {"branch": 3, "at": "q = (1/9, 1/7, 1/5)", "equivalent_wavevectors": 8, "frequency_cm-1": 93, "speed_km_per_s": 6.7, "lifetime_ps": 42, "percent_of_heat": 2.5}, {"branch": 2, "at": "q = (1/9, 1/7, 1/5)", "equivalent_wavevectors": 8, "frequency_cm-1": 53, "speed_km_per_s": 4.0, "lifetime_ps": 110, "percent_of_heat": 2.4}, {"branch": 3, "at": "q = (1/9, 1/7, 0)", "equivalent_wavevectors": 4, "frequency_cm-1": 70, "speed_km_per_s": 6.7, "lifetime_ps": 69, "percent_of_heat": 2.2}, {"branch": 1, "at": "q = (1/9, 1/7, 0)", "equivalent_wavevectors": 4, "frequency_cm-1": 42, "speed_km_per_s": 4.1, "lifetime_ps": 180, "percent_of_heat": 2.2}, {"branch": 3, "at": "q = (0, 1/7, 1/5)", "equivalent_wavevectors": 4, "frequency_cm-1": 84, "speed_km_per_s": 7.1, "lifetime_ps": 53, "percent_of_heat": 2.0}], "heat_capacity_weighted_anharmonic_linewidth_percent_of_frequency": 0.56, "cubic_forces_at_classical_thermal_displacements_percent_of_harmonic": 16, "four_phonon_percent_of_heat_carrying_phonons_scattering": 3, "tunnelling_percent_of_conductivity": 1}, "ground_state": {"method": "r²SCAN+U", "program": "dft", "energy_above_hull_meV_per_atom": 37, "magnetic_order": "ferromagnetic"}, "notes_on_the_results": {"notes": ["Those differ slightly, which adds to the error of any difference between the runs, and can by itself fail a check.", "In r²SCAN+U the crystal has no gap, or one of under 0.1 eV. Heat that electrons carry, which is most of a good metal's, is left out, and so is their scattering of phonons. In our test, InAs, InSb and black phosphorus, whose calculated gaps are under 0.1 eV, came within 13% of their measured conductivities. Cu, TiC and θ-TaN came within 15% of the lattice's part in published calculations that have that scattering, but W was 4 times as high. Al was about 2 to 3.5 times as high as published even without it. TiN, HfN, TaC and NbC, which were checked for their high values, were 4 to 9 times as high as published lattice parts.", "The conductivity would be 3% higher without four-phonon scattering, and 1% lower in the relaxation-time approximation.", "Our own correction for the longest sound waves, which phono3py's mesh samples poorly, gives 14% of the conductivity.", "By the fitted force constants, the lowest optical mode at Γ is 189 cm⁻¹, moving the atoms mostly along b, with 90% of its kinetic energy on Co (90% on Co2); and the lowest mode of the waves that double the cell, at q = (0, 1/2, 1/2), is 99 cm⁻¹, moving the atoms mostly along a, with 50% of its kinetic energy on Co (30% on Co1 and 20% on Co2), 27% on O (15% on O1 and 12% on O2) and 23% on Cu. A mode can be low because its atoms are heavy, so these shares needn't show which atom is held most loosely.", "A separate calculation of its harmonic spectrum, by frozen waves, found no imaginary mode at its own wavevectors.", "The remaining notes are on the crystal's structure and ground state.", "One compound that might be among its lowest competing phases, Cu₅Co₁₉O₃₂ (structure by analogy, space group R3m, with 56 atoms in its primitive cell), went uncalculated, so the energy above the hull may be too low.", "Another structure of this formula, one from the Materials Project in space group I4_1/amd, lies 18 meV per atom below the crystal.", "The crystal comes out as a metal with its U, which suits insulators: a U favours moments, and an order of charges or orbitals that would open a gap can be missed."]}, "run_times": {"this_property": ["Drawing of randomly displaced supercells: 2 s on 4 vCPUs (AMD EPYC).", "r²SCAN+U single point, 103 runs (spin-polarised): from 86 s (42 atoms, 50 k-points) to 37 min (70 atoms, 30 k-points) on 16 vCPUs, summing to 12 h.", "r²SCAN+U single point, with its SCF unconverged (42 atoms, 50 k-points, spin-polarised): 7.4 min on 16 vCPUs (AMD EPYC).", "r²SCAN+U single point (42 atoms, 50 k-points, spin-polarised): 10 min on 32 vCPUs (AMD EPYC).", "phono3py and FourPhonon, phonon Boltzmann transport with three-phonon scattering and randomly sampled four-phonon processes, after a fit of force constants to given forces (14 atoms, 630 three-phonon q-points): 3.0 min on 16 vCPUs (AMD EPYC).", "Together these used 192 vCPU-hours."]}}